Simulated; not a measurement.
{"formula": "Mg8PdGa2", "space_group": "C2/m", "property": "orbital make-up of the electronic states", "method": {"name": "r²SCAN, with Löwdin's projections of the states", "program": "our DFT code", "known_error": "In our tests on 61 crystals, our DFT code and VASP agreed within 0.05 eV on a centre and 1 point on a share nine times in ten, but another choice of orbitals often changes a share by 10 to 60% of itself, and typically moves a centre by 0.1 eV, or by 0.3 for an early metal's d and 0.7 for a metal's p."}, "notes": ["Our DFT code projects the states on free atoms' orbitals, made orthogonal by Löwdin's method, and our own script averages over energy, so counts and shares are approximate.", "A shell's centre is the mean energy of the middle 80% of its filled states, over all its element's atoms, and its marks are the means around their 10% and 90% points. Its count includes its share of the bonds, so a formally empty shell has one too.", "Energies are from the Fermi level, and states are counted down to −12 eV, or −17 for Ga 4s and Ga 4p. A shell may have gaps between its marks, so its centre is a mean and needn't be a level. Weight in a distant band can pull a mark far out, and the centre too.", "Densities of states are of both spins, and are converged to about 5%, except beside narrow peaks and in dips. Those at the Fermi level are averaged over about 0.1 eV, so beside a steep edge they take in its tail."], "caution": "Some of these results are doubtful; see the notes after them.", "values": {"filled_shells": {"Pd 4d": {"electrons_per_atom": 9.7, "centre_eV": -3.45, "lower_mark_eV": -4.0, "upper_mark_eV": -2.6}, "Ga 4s": {"electrons_per_atom": 1.7, "centre_eV": -6.44, "lower_mark_eV": -8.2, "upper_mark_eV": -2.6}, "Ga 4p": {"electrons_per_atom": 3.9, "centre_eV": -2.45, "lower_mark_eV": -4.9, "upper_mark_eV": -0.6}}, "states_at_the_fermi_level_per_eV_per_atom": 0.29, "mean_states_per_eV_per_atom_in_ranges_from_the_fermi_level": {"−1.5 to 0 eV": 0.33, "−0.3 to 0 eV": 0.3, "0 to 0.3 eV": 0.3, "0 to 1.5 eV": 0.33}, "shares_at_the_fermi_level_percent": {"Ga 4p": 33, "Ga 4s": 3, "Pd 4d": 3, "the rest": 61}, "states_at_the_fermi_level_per_eV_per_atom_of_its_element": {"Pd 4d": 0.083, "Ga 4s": 0.048, "Ga 4p": 0.54}}, "structure": {"cell": {"a": 15.504, "b": 4.577, "c": 6.692, "beta": 113.96}, "sites": [["Mg", "4i", 0.0997, 0, 0.4345], ["Mg", "4i", 0.1614, 0, 0.9297], ["Mg", "4i", 0.3133, 0, 0.7362], ["Mg", "4i", 0.4789, 0, 0.2126], ["Pd", "2a", 0, 0, 0], ["Ga", "4i", 0.3204, 0, 0.3239]], "relaxed_in": "r²SCAN", "starting_structure": "a calculated one from the Alexandria database"}, "ground_state": {"method": "r²SCAN", "program": "our DFT code", "energy_above_hull_meV_per_atom": 23, "magnetic_order": "none"}, "notes_on_the_results": {"notes": ["Within 1.5 eV of the Fermi level the density of states, per eV and atom and averaged over about 0.1 eV, is highest (0.41) at the lower end of that range. Within 1.5 eV of the Fermi level it is lowest (0.28) at +0.05 eV.", "The rest of the states lies in shells that aren't named, such as most elements' outer s, or in no orbital, as between the atoms. At the Fermi level it is so large that the named shells are a poor description. Most metals' empty p shells aren't projected on, so their neighbours' counts and shares take in part of that weight."]}, "run_times": {"this_property": ["Our DFT code, r²SCAN single point with density of states (11 atoms, 384 k-points, 2,475-point k-mesh for the density of states): 50 s on 16 vCPUs (AMD EPYC)."]}}